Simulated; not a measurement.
{"property": "adsorption energy", "adsorbate": "Si2H6", "adsorbate_name": "disilane", "adsorbate_formula": "H6Si2", "surface": "bare hexagonal La₂O₃(0001)", "series": ["Adsorption of Si2H6 on bare oxides, changing the oxide"], "definition": "The energy of the slab with one adsorbate, less those of the relaxed clean slab and the free adsorbate, so that a negative one means binding. It has no zero-point, thermal or spin–orbit term.", "method": "Plane-wave PAW DFT in our DFT code, with a dipole correction and Gaussian smearing of 0.01 eV, extrapolated to none. r²SCAN+rVV10 relaxed the slabs at a cutoff of 570 eV with the Γ point. rev-vdW-DF2, RPBE-D3, HSE06-D3 and ωB97M-V are self-consistent single points on those structures, at 510 eV (570 for ωB97M-V). D3 is the dftd3 library's, with zero damping for RPBE and Becke–Johnson damping for HSE06. VASP 6.6.1 repeated the main single points at 600 eV, from two starts of the spins and with a free moment. The free adsorbate is in a box, at Γ. Our DFT code's cutoffs are the middle of a smooth edge, and its single points have its search for lower electronic states. The slab's runs have no spin, and that with the adsorbate was tested for a magnetic state.", "slab": "The slab was cut from the bulk crystal, with 2 layers of five planes, of which the lowest is held. Its back is bare and relaxed. Its cell has 54 O and 36 La, and one adsorbate on one side, which is 0.83 per nm².", "search": "The learned potential PET-MAD with D3 proposed poses from 80 starts and 48 further moves, and a second search proposed other sites for a product. DFT took a few steps in 10 trials, and went on to relax 4. The search was for the whole molecule, and didn't look for its reactions, whose products may lie much lower. Starts were put in contact, so a barrier may lie between the gas and a structure here.", "known_errors": "Against 25 measured energies of small molecules on bare MgO, TiO₂ and ZnO, r²SCAN+rVV10 passed our check. It missed them by 0.12 eV on average (20% of their mean), always binding too strongly, and changes between like cases by 0.08 eV (23%). The other methods' errors in the energies were 9% in rev-vdW-DF2, 17% in RPBE-D3, 24% in HSE06-D3 and 19% in ωB97M-V. None of those adsorbates had Si, so this case counts as unchecked. In 76 adsorptions of molecules on silicon and, less often, its oxide and nitride, mostly weak ones, the mean differences from our values corrected to CCSD(T) were 8% (0.05 eV) for r²SCAN+rVV10, 10% for rev-vdW-DF2, 12% for ωB97M-V, 15% for RPBE-D3 and 17% for HSE06-D3. In 70 random cases, two searches that were at least as thorough as this one differed by over 0.05 eV in five (by up to 1.2 eV, or about 50%), and in a sixth only one of them found a minimum with the molecule whole. So a lower structure is missed in a few per cent or more. In 25 cases, 1.3 to 2 times the area moved the energy by 0.02 eV on average (1%), and 0.19 at most. In 27 cases on nine crystalline faces, a slab half as thick again moved it by 0.01 eV on average (1%) and 0.08 at most, but on rutile TiO₂(110) the thickness moved it by up to 0.3 eV (12%).", "adsorption_energy_eV": {"r²SCAN+rVV10": -0.72, "rev-vdW-DF2": -0.47, "RPBE-D3": -0.28, "HSE06-D3": -1.07, "ωB97M-V": -0.68, "r²SCAN+rVV10 in VASP": -0.7}, "agreement": "The 5 functionals agree on the sign. They span 0.79 eV, or 110% of r²SCAN+rVV10's value.", "lower_product_from_another_start": {"about": "So in r²SCAN+rVV10 the whole adsorbate is at best metastable. The barrier to this wasn't calculated and may be high, and other products may lie lower.", "binding": "It is split into SiH3 (bonded to the surface's O) and SiH3 (bonded to the surface's La). Within the adsorbate 1 Si–Si bond opened. Within the slab 1 La–O bond formed.", "energy_from_the_same_zero_eV": {"r²SCAN+rVV10": -1.0, "rev-vdW-DF2": -0.76, "RPBE-D3": -0.55, "HSE06-D3": -1.35, "ωB97M-V": -1.13}}, "log10_of_the_desorption_rate_per_s": {"about": "Only an estimate, which takes the binding energy for the barrier. Its prefactor of 1e15 per second is assumed, and could be off by two or three powers of ten. Each 0.1 eV of error in the energy is about another, and r²SCAN+rVV10 mostly binds too strongly, so the true rate is probably higher, and may lie outside the range. A reaction may come first.", "150 °C": {"r²SCAN+rVV10": 6, "range_over_the_functionals": [2, 12]}, "300 °C": {"r²SCAN+rVV10": 9, "range_over_the_functionals": [6, 13]}}, "in_r²SCAN+rVV10": {"geometry": {"about": "A bond here is a distance within 0.4 Å of the sum of two covalent radii, or 0.3 Å with H.", "binding": "1 of its Si is bonded to 1 O of the surface; 3 of its H are each bonded to 1 La of the surface.", "bonds_to_the_surface": {"adsorbate Si (which had bonds to 3 H and 1 Si) to surface O (which had bonds to 3 La)": {"ang": [1.71], "bond_index_ICOBI": [0.64]}, "adsorbate H (which had bonds to 1 Si) to surface La (which had bonds to 6 O)": {"ang": [2.42, 2.43, 2.58], "bond_index_ICOBI": [0.21, 0.21, 0.1]}}, "height_of_its_lowest_Si_over_the_outermost_O_ang": 1.89, "its_most_changed_bonds_free_and_adsorbed_ang": {"Si–H": [[1.485, 1.614], [1.485, 1.612], [1.485, 1.503], [1.485, 1.492]], "Si–Si": [[2.335, 2.388]]}, "largest_move_in_the_slab_but_for_H_ang": {"O": 0.27}, "shortest_distance_to_its_periodic_images_ang": 8.08}, "parts_of_the_energy_eV": {"straining_the_slab": 0.55, "straining_the_adsorbate": 2.01, "joining_the_two_in_those_shapes": -3.28}, "rVV10's_term_within_the_whole_eV": -0.31, "bader_charges_e": {"warning": "Some basins in these runs were ill defined or lay off the nuclei, so these charges are less sure than usual.", "net_on_the_adsorbate's_atoms": 0.08, "at_its_closest_bonds_before_and_after": {"adsorbate Si (which had bonds to 3 H and 1 Si)": [2.05, 2.56], "surface O (which had bonds to 3 La)": [-1.38, -1.56], "adsorbate H (which had bonds to 1 Si)": [-0.68, -0.72], "surface La (which had bonds to 6 O)": [2.09, 2.07]}}, "dipole_of_the_free_adsorbate_debye": 0.0, "shift_of_the_vacuum_level_on_adsorption_eV": 0.79, "other_relaxed_structures": [{"binding": "1 of its Si is bonded to 1 O of the surface; 2 of its H are each bonded to 1 La of the surface.", "closest_bonds": ["adsorbate Si (which had bonds to 3 H and 1 Si) to surface O (which had bonds to 3 La), 1.71 Å", "adsorbate H (which had bonds to 1 Si) to surface La (which had bonds to 6 O), 2.46 Å"], "energy_from_the_same_zero_eV": -0.63}, {"binding": "Its H is near enough to the surface's La for a long or partial bond.", "closest_bonds": ["adsorbate H (which had bonds to 1 Si) to surface La (which had bonds to 6 O), 2.76 Å"], "energy_from_the_same_zero_eV": -0.6}], "structure": {"about": "In Å, from the slab's nearest atom, with z along the outward normal.", "cell_ang": [[11.786, 0.0, 0.0], [-5.893, 10.207, 0.0], [0.0, 0.0, 31.0]], "adsorbate": ["Si -0.03 -0.63 1.59", "H -0.01 0.37 2.71", "H 1.57 -0.80 1.48", "H -1.64 -0.68 1.45", "Si -0.11 -2.79 2.60", "H 0.99 -2.96 3.60", "H 0.09 -3.96 1.68", "H -1.41 -3.09 3.27"], "nearest_atoms_of_the_slab": ["O 0.00 0.00 0.00", "La -2.06 -1.13 -0.89", "La 2.05 -1.13 -0.88", "La -0.01 -4.50 -0.84", "O 2.00 -3.40 -0.42", "O -2.01 -3.39 -0.37", "O -3.99 0.05 -0.40", "O 3.97 0.05 -0.37", "O -0.01 -6.77 -0.26", "La 0.00 2.34 -0.88"]}}, "orbital_levels_from_the_vacuum_eV": {"about": "A thin slab's edges differ from a thick crystal's, and may be those of either face. An empty level within 1.2 eV of the vacuum is left out.", "r²SCAN+rVV10": {"clean_slab_over_the_whole_zone": {"highest_filled": -5.74, "lowest_empty": -1.34}, "free_adsorbate": {"highest_filled": -7.5}, "clean_slab_on_the_mesh": {"highest_filled": -5.81, "lowest_empty": -1.34}, "with_the_adsorbate_on_the_mesh": {"highest_filled": -5.6, "lowest_empty": -2.16, "shares_of_those_on_the_adsorbate": [0.85, 0.06]}}, "HSE06": {"clean_slab_over_the_whole_zone": {"highest_filled": -6.36}, "free_adsorbate": {"highest_filled": -8.0}, "clean_slab_on_the_mesh": {"highest_filled": -6.44}, "with_the_adsorbate_on_the_mesh": {"highest_filled": -6.02, "lowest_empty": -1.82, "shares_of_those_on_the_adsorbate": [0.87, 0.0]}}}, "runs_below": "They are those on the slab with its adsorbate, and any that ran out of memory. The references' had like inputs, and are left out with their warnings. The first steps were stopped after six on purpose, which our DFT code can call a failure.", "run_times": ["search for poses with the learned potential PET-MAD-S 1.6.0 and D3 (98 atoms): 971 s on 16 vCPUs (Intel Xeon).", "r²SCAN+rVV10 first steps from several poses in our DFT code, 3 runs (98 atoms): 211 to 631 s each on 8 vCPUs (AMD EPYC, Intel Xeon).", "r²SCAN+rVV10 relaxation in our DFT code, 3 runs (98 atoms): 97 to 359 s each on 8 vCPUs (Intel Xeon).", "relaxations with a learned potential, and not DFT (98 atoms): 39 s on one shared H100.", "r²SCAN+rVV10 single point in our DFT code, 4 runs (98 atoms): 187 to 304 s each on 8 vCPUs (AMD EPYC, Intel Xeon).", "rev-vdW-DF2 and RPBE single points in our DFT code, 2 runs (98 atoms): 42 to 103 s each on 8 vCPUs (AMD EPYC, Intel Xeon).", "HSE06 single point in our DFT code, 2 runs (98 atoms): 395 to 727 s each on 8 vCPUs (AMD EPYC, Intel Xeon).", "ωB97M-V single point in our DFT code, 2 runs (98 atoms): 2,750 to 4,312 s each on 8 vCPUs (Intel Xeon)."]}